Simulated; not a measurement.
{"series": "Added F atoms in amorphous InGaZnO₄", "what_changes": "the rate at which its melt was cooled, of whose effect the cells' later ageing undoes a part", "about": "These values are gathered from the members' own records, and the series may have further members that aren't given here. A pair of members is compared in the methods that have both. The methods disagree on it if two put it in opposite orders, each by more than any stated margin, and it's otherwise too close to tell if one is within that margin. Signs are counted likewise. A percentage is null where the mean size is within the margin. Agreement between methods doesn't show that they're right.", "quantities": [{"quantity": "the mean over sites of the barrier of the lowest hop found at charge −1 (F moves to another place), in eV", "methods_and_checks": ["Plane-wave PAW DFT in our DFT code, in periodic amorphous cells of about 72 metal atoms that a learned potential quenched and r²SCAN relaxed. r²SCAN found the structures, and the hybrids are single points there. DD-PBE0 has 1/ε∞ of exact exchange, and HISS is a double range-separated hybrid. Each site is an O that was chosen at random, apart from its cell's others. \"HSE06, relaxed\" is no single point, but has each structure converged again in HSE06. At each charge DFT relaxed starting structures about the site. Where a first round of those gave a form of the wanted sort, with an even number of electrons, a learned potential proposed more. The lowest form of that sort was taken, which needn't be the lowest in the cell. Where hops were searched, it then settled, step by step, into any lower minimum that it reaches with its charge kept, either over less than 0.2 eV or, if that minimum is no hop away, by a way no higher than its lowest hop. The film wasn't annealed about it. Only the ion F⁻ was searched, between the film's atoms or in the place of an O that it pushes out. The first starts lay within about 3.5 Å of the chosen O, and were followed wherever they relaxed to. A hop moves the defect by over 1.5 Å, or changes which anions are bonded to each other. It keeps its charge all the way, and in r²SCAN has a barrier back of at least 0.15 eV. Ways on which the charge leaves for a band weren't aimed at, and don't count. A move of under 2.5 Å counts only if the ion both loses a metal and gains one. Changing places with an O was hardly searched. A hop may only cross the void that it's in, and leaving that can take several times as much, so the lowest doesn't show how mobile it is. A hop's barrier is r²SCAN's highest saddle over the start, with no zero-point energy or correction for images. Where it has several, those within 0.1 eV of that one were tested too, and some lower ones, as where its prefactor is large. Its rate adds the waiting time over any of them that lengthens the wait by a quarter or more in some method. An untested one may still be the slowest. A rate is along that one way, and counts no time in any minimum but the start. A hop's end may fall further. A single hop may be undone, so these aren't the activation energies of diffusion. A hop is a site's lowest of its sort in r²SCAN, even where the defect would sooner ionise. A site has no value where none of that sort was converged, and may have none where its search suggests a lower one, so those that have one needn't be typical. Nor has it one in a method in which the hop is shallow, with a filled level at its start or a counted saddle over the conduction edge or within 0.3 eV of it. Of a site's hops that end with the same sort of bonds among anions, only the lowest counts, and none does where a lower way was left unjoined. Two sites that lead to one form and hop count once. The methods share their sites, so they can agree on a difference that is only the sites' scatter. At 14 sites of seven such defects in two compositions, r²SCAN's search was repeated with about twice the starts and paths. Two, of F and Cl in an O's place, found lower starts and hadn't ended. Of the others' 14 lowest barriers, eight stayed within 0.05 eV, and six fell, by 3 to 23%, so a lower hop is often missed. Converged again in cells four times as large, in r²SCAN at the lower cutoff, 13 barriers moved by 0.06 eV (root mean square; 4% of their mean), and one of them by about 20%. Another, which moves 26 atoms, didn't converge there. At the same structures, 94 r²SCAN barriers, none of them O₂'s, differed in VASP by 0.05 eV (root mean square; 4% of their mean), and the oxide ion's by 9%. Against the RPA at the same structures, 131 barriers of F, Cl, N₂ and the oxide ion differed by 8% in r²SCAN, 4% in HSE06, 5% in DD-PBE0 and 14% in HISS (root mean squares, over their mean of 1.3 eV). These defects' prefactors weren't tested, and nor was the harmonic approximation. We know of no measured barrier or rate that is surely this defect's, so these values are unchecked."], "members": [{"member": "cooled at 3 K/ps", "note": "Over 16 of 16 sites, with a standard error of about 0.09.", "r²SCAN": 0.95, "HSE06": 0.94, "DD-PBE0": 0.95, "HISS": 0.98, "HSE06, relaxed": 0.94}, {"member": "cooled at 10 K/ps", "note": "Over 25 of 32 sites, with a standard error of about 0.08.", "r²SCAN": 0.97, "HSE06": 1.01, "DD-PBE0": 1.02, "HISS": 1.09, "HSE06, relaxed": 1.01}, {"member": "cooled at 270 K/ps", "note": "Over 15 of 16 sites, with a standard error of about 0.14.", "r²SCAN": 0.94, "HSE06": 0.94, "DD-PBE0": 0.95, "HISS": 0.98, "HSE06, relaxed": 0.94}], "agreement": {"margin": 0.2, "all methods": {"on_each_member's_sign": {"agree": 3, "disagree": 0}, "on_each_pair's_order": {"agree": 0, "disagree": 0, "too_close_to_tell": 3}}, "HSE06 against r²SCAN": {"on_each_member's_sign": {"agree": 3, "disagree": 0}, "on_each_pair's_order": {"agree": 0, "disagree": 0, "too_close_to_tell": 3}, "mean_difference": 0.01, "mean_absolute_difference_as_percent_of_the_mean_size": 1.7, "mean_absolute_difference_in_changes_between_members_as_percent_of_their_mean_size": null}, "DD-PBE0 against r²SCAN": {"on_each_member's_sign": {"agree": 3, "disagree": 0}, "on_each_pair's_order": {"agree": 0, "disagree": 0, "too_close_to_tell": 3}, "mean_difference": 0.02, "mean_absolute_difference_as_percent_of_the_mean_size": 2.1, "mean_absolute_difference_in_changes_between_members_as_percent_of_their_mean_size": null}, "HISS against r²SCAN": {"on_each_member's_sign": {"agree": 3, "disagree": 0}, "on_each_pair's_order": {"agree": 0, "disagree": 0, "too_close_to_tell": 3}, "mean_difference": 0.0633, "mean_absolute_difference_as_percent_of_the_mean_size": 6.6, "mean_absolute_difference_in_changes_between_members_as_percent_of_their_mean_size": null}, "HSE06, relaxed against r²SCAN": {"on_each_member's_sign": {"agree": 3, "disagree": 0}, "on_each_pair's_order": {"agree": 0, "disagree": 0, "too_close_to_tell": 3}, "mean_difference": 0.01, "mean_absolute_difference_as_percent_of_the_mean_size": 1.7, "mean_absolute_difference_in_changes_between_members_as_percent_of_their_mean_size": null}}}, {"quantity": "the mean over sites of log10 of the rate per second of the lowest hop found at charge −1 (F moves to another place), at 400 °C", "methods_and_checks": ["Plane-wave PAW DFT in our DFT code, in periodic amorphous cells of about 72 metal atoms that a learned potential quenched and r²SCAN relaxed. r²SCAN found the structures, and the hybrids are single points there. DD-PBE0 has 1/ε∞ of exact exchange, and HISS is a double range-separated hybrid. Each site is an O that was chosen at random, apart from its cell's others. \"HSE06, relaxed\" is no single point, but has each structure converged again in HSE06. At each charge DFT relaxed starting structures about the site. Where a first round of those gave a form of the wanted sort, with an even number of electrons, a learned potential proposed more. The lowest form of that sort was taken, which needn't be the lowest in the cell. Where hops were searched, it then settled, step by step, into any lower minimum that it reaches with its charge kept, either over less than 0.2 eV or, if that minimum is no hop away, by a way no higher than its lowest hop. The film wasn't annealed about it. Only the ion F⁻ was searched, between the film's atoms or in the place of an O that it pushes out. The first starts lay within about 3.5 Å of the chosen O, and were followed wherever they relaxed to. A hop moves the defect by over 1.5 Å, or changes which anions are bonded to each other. It keeps its charge all the way, and in r²SCAN has a barrier back of at least 0.15 eV. Ways on which the charge leaves for a band weren't aimed at, and don't count. A move of under 2.5 Å counts only if the ion both loses a metal and gains one. Changing places with an O was hardly searched. A hop may only cross the void that it's in, and leaving that can take several times as much, so the lowest doesn't show how mobile it is. A hop's barrier is r²SCAN's highest saddle over the start, with no zero-point energy or correction for images. Where it has several, those within 0.1 eV of that one were tested too, and some lower ones, as where its prefactor is large. Its rate adds the waiting time over any of them that lengthens the wait by a quarter or more in some method. An untested one may still be the slowest. A rate is along that one way, and counts no time in any minimum but the start. A hop's end may fall further. A single hop may be undone, so these aren't the activation energies of diffusion. A hop is a site's lowest of its sort in r²SCAN, even where the defect would sooner ionise. A site has no value where none of that sort was converged, and may have none where its search suggests a lower one, so those that have one needn't be typical. Nor has it one in a method in which the hop is shallow, with a filled level at its start or a counted saddle over the conduction edge or within 0.3 eV of it. Of a site's hops that end with the same sort of bonds among anions, only the lowest counts, and none does where a lower way was left unjoined. Rates are from harmonic transition-state theory with quantum modes and no thermal expansion, times Skodje and Truhlar's tunnelling factor for a parabolic barrier. A prefactor is one saddle's rate divided by exp(−barrier/kT), so it includes the zero-point energy, which the barrier leaves out. Every method's rate has r²SCAN's prefactor, in which any other mode within 15 cm⁻¹ of zero counts as 15. Two sites that lead to one form and hop count once. The methods share their sites, so they can agree on a difference that is only the sites' scatter. At 14 sites of seven such defects in two compositions, r²SCAN's search was repeated with about twice the starts and paths. Two, of F and Cl in an O's place, found lower starts and hadn't ended. Of the others' 14 lowest barriers, eight stayed within 0.05 eV, and six fell, by 3 to 23%, so a lower hop is often missed. Converged again in cells four times as large, in r²SCAN at the lower cutoff, 13 barriers moved by 0.06 eV (root mean square; 4% of their mean), and one of them by about 20%. Another, which moves 26 atoms, didn't converge there. At the same structures, 94 r²SCAN barriers, none of them O₂'s, differed in VASP by 0.05 eV (root mean square; 4% of their mean), and the oxide ion's by 9%. Against the RPA at the same structures, 131 barriers of F, Cl, N₂ and the oxide ion differed by 8% in r²SCAN, 4% in HSE06, 5% in DD-PBE0 and 14% in HISS (root mean squares, over their mean of 1.3 eV). These defects' prefactors weren't tested, and nor was the harmonic approximation. We know of no measured barrier or rate that is surely this defect's, so these values are unchecked."], "members": [{"member": "cooled at 3 K/ps", "note": "Over 15 of 16 sites, with a standard error of about 0.64.", "r²SCAN": 6.0, "HSE06": 6.1, "DD-PBE0": 6.0, "HISS": 5.9, "HSE06, relaxed": 6.1}, {"member": "cooled at 10 K/ps", "note": "Over 24 of 32 sites, with a standard error of about 0.62.", "r²SCAN": 5.6, "HSE06": 5.2, "DD-PBE0": 5.1, "HISS": 4.6, "HSE06, relaxed": 5.2}, {"member": "cooled at 270 K/ps", "note": "Over 15 of 16 sites, with a standard error of about 1.03.", "r²SCAN": 5.9, "HSE06": 5.9, "DD-PBE0": 5.8, "HISS": 5.6, "HSE06, relaxed": 5.9}], "agreement": {"margin": 1.46, "all methods": {"on_each_member's_sign": {"agree": 3, "disagree": 0}, "on_each_pair's_order": {"agree": 0, "disagree": 0, "too_close_to_tell": 3}}, "HSE06 against r²SCAN": {"on_each_member's_sign": {"agree": 3, "disagree": 0}, "on_each_pair's_order": {"agree": 0, "disagree": 0, "too_close_to_tell": 3}, "mean_difference": -0.1, "mean_absolute_difference_as_percent_of_the_mean_size": 2.9, "mean_absolute_difference_in_changes_between_members_as_percent_of_their_mean_size": null}, "DD-PBE0 against r²SCAN": {"on_each_member's_sign": {"agree": 3, "disagree": 0}, "on_each_pair's_order": {"agree": 0, "disagree": 0, "too_close_to_tell": 3}, "mean_difference": -0.2, "mean_absolute_difference_as_percent_of_the_mean_size": 3.4, "mean_absolute_difference_in_changes_between_members_as_percent_of_their_mean_size": null}, "HISS against r²SCAN": {"on_each_member's_sign": {"agree": 3, "disagree": 0}, "on_each_pair's_order": {"agree": 0, "disagree": 0, "too_close_to_tell": 3}, "mean_difference": -0.467, "mean_absolute_difference_as_percent_of_the_mean_size": 8.0, "mean_absolute_difference_in_changes_between_members_as_percent_of_their_mean_size": null}, "HSE06, relaxed against r²SCAN": {"on_each_member's_sign": {"agree": 3, "disagree": 0}, "on_each_pair's_order": {"agree": 0, "disagree": 0, "too_close_to_tell": 3}, "mean_difference": -0.1, "mean_absolute_difference_as_percent_of_the_mean_size": 2.9, "mean_absolute_difference_in_changes_between_members_as_percent_of_their_mean_size": null}}}, {"quantity": "the mean over sites of the formation energy at charge −1, in eV", "methods_and_checks": ["Plane-wave PAW DFT in our DFT code, in periodic amorphous cells of about 72 metal atoms that a learned potential quenched and r²SCAN relaxed. r²SCAN found the structures, and the hybrids are single points there. DD-PBE0 has 1/ε∞ of exact exchange, and HISS is a double range-separated hybrid. Each site is an O that was chosen at random, apart from its cell's others. \"HSE06, relaxed\" is no single point, but has each structure converged again in HSE06. At each charge DFT relaxed starting structures about the site. Where a first round of those gave a form of the wanted sort, with an even number of electrons, a learned potential proposed more. The lowest form of that sort was taken, which needn't be the lowest in the cell. Where hops were searched, it then settled, step by step, into any lower minimum that it reaches with its charge kept, either over less than 0.2 eV or, if that minimum is no hop away, by a way no higher than its lowest hop. The film wasn't annealed about it. Only the ion F⁻ was searched, between the film's atoms or in the place of an O that it pushes out. The first starts lay within about 3.5 Å of the chosen O, and were followed wherever they relaxed to. A formation energy has the Fermi level at the same method's conduction edge, counts F from ½F₂ at rest, and has Kumagai and Oba's correction for a charge's images. A site that has no such form, as one that traps nothing, has no value. Two sites that lead to one form count once. The methods share their sites, so they can agree on a difference that is only the sites' scatter. At 30 sites of ten such defects in three compositions, r²SCAN's search was repeated with up to twice the starts and other random shakes. Of their 55 forms, 51 kept their energy within 0.05 eV. The other four differed by 0.3 to 0.5 eV (20 to 35% of r²SCAN's mean gap), two each way, so a search can miss a lower form. In cells four times as large, relaxed again in r²SCAN at the lower cutoff and with no new search, 55 formation energies moved by 0.13 eV, and 39 levels by 0.12 (root mean squares; both about 9% of that gap). Those of charged added O, of two holes and of two trapped electrons moved by up to 0.5. At the same structures, 16 r²SCAN levels differed in VASP by 0.04 eV, and 47 formation energies by 0.08 (root mean squares; 3 and 6% of that gap). No energy or level of this defect in an amorphous film was compared with a measurement, so those and their trends with composition are unchecked. In crystals, the enthalpies of making ZnF₂ and GaF₃ from their metals' oxides and F₂, with O₂ given off, were compared with measured ones, at 298 K and with r²SCAN's harmonic modes. HSE06's were 2.5% off (0.05 eV for each F; a root mean square), within our bar of 0.2 eV, r²SCAN's and DD-PBE0's 3%, and HISS's 6%. HSE06's gap of amorphous InGaZnO₄ is 21% under measured ones, and DD-PBE0's and HISS's are 8 to 9% over."], "members": [{"member": "cooled at 3 K/ps", "note": "Over 16 of 16 sites, with a standard error of about 0.06. Hops were searched at 16 sites, which lets a form settle lower.", "r²SCAN": -3.09, "HSE06": -3.04, "DD-PBE0": -3.49, "HISS": -3.68, "HSE06, relaxed": -3.07}, {"member": "cooled at 10 K/ps", "note": "Over 25 of 32 sites, with a standard error of about 0.05. Hops were searched at 30 sites, which lets a form settle lower.", "r²SCAN": -3.17, "HSE06": -3.16, "DD-PBE0": -3.61, "HISS": -3.82, "HSE06, relaxed": -3.19}, {"member": "cooled at 270 K/ps", "note": "Over 15 of 16 sites, with a standard error of about 0.07. Hops were searched at 15 sites, which lets a form settle lower.", "r²SCAN": -3.42, "HSE06": -3.35, "DD-PBE0": -3.81, "HISS": -3.97, "HSE06, relaxed": -3.38}], "agreement": {"margin": 0.1, "all methods": {"on_each_member's_sign": {"agree": 3, "disagree": 0}, "on_each_pair's_order": {"agree": 2, "disagree": 0, "too_close_to_tell": 1}}, "HSE06 against r²SCAN": {"on_each_member's_sign": {"agree": 3, "disagree": 0}, "on_each_pair's_order": {"agree": 2, "disagree": 0, "too_close_to_tell": 1}, "mean_difference": 0.0433, "mean_absolute_difference_as_percent_of_the_mean_size": 1.3, "mean_absolute_difference_in_changes_between_members_as_percent_of_their_mean_size": 18.2}, "DD-PBE0 against r²SCAN": {"on_each_member's_sign": {"agree": 3, "disagree": 0}, "on_each_pair's_order": {"agree": 2, "disagree": 0, "too_close_to_tell": 1}, "mean_difference": -0.41, "mean_absolute_difference_as_percent_of_the_mean_size": 12.7, "mean_absolute_difference_in_changes_between_members_as_percent_of_their_mean_size": 15.2}, "HISS against r²SCAN": {"on_each_member's_sign": {"agree": 3, "disagree": 0}, "on_each_pair's_order": {"agree": 2, "disagree": 0, "too_close_to_tell": 1}, "mean_difference": -0.597, "mean_absolute_difference_as_percent_of_the_mean_size": 18.5, "mean_absolute_difference_in_changes_between_members_as_percent_of_their_mean_size": 30.3}, "HSE06, relaxed against r²SCAN": {"on_each_member's_sign": {"agree": 3, "disagree": 0}, "on_each_pair's_order": {"agree": 2, "disagree": 0, "too_close_to_tell": 1}, "mean_difference": 0.0133, "mean_absolute_difference_as_percent_of_the_mean_size": 0.8, "mean_absolute_difference_in_changes_between_members_as_percent_of_their_mean_size": 18.2}}}]}